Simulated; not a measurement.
{"formula": "C20H16FeN6O10", "space_group": "P-1", "property": "relaxed structure and formation energy", "method": {"name": "r²SCAN+rVV10", "program": "dft", "known_error": "On molecular and organic crystals with hydrogen in our tests, none with a Hubbard U, it put 14 formation energies 0.1 eV per atom below their measured enthalpies, and made volumes 5% too small, on average. Its competing phases and elements may have used any of our builds. Put on one zero, their energies agreed within 0.13 meV per atom in nine of ten, but about one magnetic run in fifty ended in another state."}, "notes": ["The hull is built from a list of measured and predicted phases of these elements, in the same method. Most of those were relaxed by a learned potential and then loosely by DFT, which in a few left the potential's cell as it was.", "In our tests the cohesive energies of 22 transition metals missed by 0.4 eV per atom on average, and a compound carries its elements' errors in proportion.", "The formation energy leaves out zero-point energy, which matters with so much hydrogen, and in our tests those of compounds rich in N–H bonds lay 0.06 to 0.19 eV per atom below their measured enthalpies.", "The cohesive energy is relative to free atoms, and not to free molecules.", "An organic compound can lie far above the hull and still keep, since its bonds change only over high barriers.", "The groups are judged by their atoms' distances, and leave out bonds to metals.", "A label such as C1 counts that element's sites, in the structure's order.", "The formation energy is relative to ferromagnetic bcc Fe, graphite, O₂ molecules, N₂ molecules and H₂ molecules.", "Our list of phases has no other structure of this formula, so none was compared.", "Without a U, the gap in r²SCAN+rVV10 of a compound with moments on an open d shell can be several times too narrow.", "r²SCAN+rVV10 can choose the wrong magnetic order, or give one to a crystal that really has none."], "caution": "Some of these results are doubtful; see the notes after them.", "values": {"formation_energy_eV_per_atom": -0.447, "energy_above_hull_meV_per_atom": 173, "cohesive_energy_eV_per_atom": 5.23, "band_gap_eV": 0.63, "gap_is_direct": true, "least_direct_gap_eV": 0.63, "density_g_per_cm3": 1.88, "volume_Å3_per_atom": 9.27, "magnetic_order": "ferromagnetic", "kind_of_order_is_decided_in_this_method": false, "net_moment_μB_per_formula_unit": 4.0, "covalent_groups_of_non_metals_per_formula_unit": {"C10H6N3O4": 2, "H2O": 2}, "dimensions_of_bonding": 0, "is_polar": false, "nearest_neighbours_Å": {"O–H": 0.97, "N–H": 1.02, "C–H": 1.08, "C–O": 1.23, "C–N": 1.33, "C–C": 1.38, "Fe–O": 2.07}, "neighbours": {"Fe": "4 O (2 at 2.07 and 2 at 2.12 Å) and 2 N at 2.23 Å [FeO₄N₂ octahedron, angles 78 to 102°]", "C1 and C10": "2 O at 1.23 to 1.31 Å (123 to 125° apart) and 1 C at 1.47 Å", "C2 and C4": "1 H at 1.08 Å and 2 C at 1.38 to 1.39 Å (C–C–C 119 to 120°)", "C3 and C7": "1 H at 1.09 Å, 1 N at 1.33 to 1.34 Å and 1 C at 1.39 to 1.40 Å (N–C–C 122 to 123°)", "C5": "3 C (1 at 1.39, 1 at 1.40 and 1 at 1.45 Å)", "C6 and C9": "1 N at 1.36 to 1.37 Å and 2 C at 1.38 to 1.47 Å", "C8": "2 N at 1.34 and 1.36 Å and 1 C at 1.45 Å", "O1": "1 C at 1.26 Å and 1 Fe at 2.07 Å (C–O–Fe 118°)", "O2": "1 C at 1.26 Å and 1 H at 1.38 Å", "O3": "2 H at 0.97 and 1.00 Å (107° apart) and 1 Fe at 2.12 Å", "O4": "1 H at 1.08 Å and 1 C at 1.31 Å", "O5": "1 C at 1.23 Å", "N1": "2 C at 1.34 and 1.37 Å (106° apart) and 1 Fe at 2.23 Å", "N2": "2 C at 1.33 and 1.34 Å (119° apart)", "N3": "1 H at 1.02 Å and 2 C at 1.36 Å (C–N–C 108°)", "H1, H2, H3 and H5": "1 C at 1.08 to 1.09 Å", "H4": "1 O at 1.00 Å, facing 1 N at 1.70 Å (O–H···N 171°)", "H6": "2 O at 1.08 and 1.38 Å (175° apart)", "H7": "1 O at 0.97 Å, facing 1 O at 2.04 Å (O–H···O 165°)", "H8": "1 N at 1.02 Å, facing 1 O at 1.85 Å (N–H···O 162°)"}, "lowest_mixture_of_other_formulas": [{"formula": "NH4HCO3", "space_group": "Pccn", "share_of_atoms": 0.448, "formation_energy_eV_per_atom": -0.965, "structure_is_from": "the Materials Project"}, {"formula": "C", "share_of_atoms": 0.32}, {"formula": "NH4CH2O2N", "space_group": "Ibam", "share_of_atoms": 0.143, "formation_energy_eV_per_atom": -0.731, "structure_is_from": "the Materials Project"}, {"formula": "Fe2O3", "space_group": "R-3c", "share_of_atoms": 0.047, "formation_energy_eV_per_atom": -1.735, "structure_is_from": "the Materials Project"}, {"formula": "N2", "space_group": "P4_2/mnm", "share_of_atoms": 0.043, "formation_energy_eV_per_atom": -0.047, "structure_is_from": "the Materials Project"}], "energy_above_that_mixture_meV_per_atom": 173}, "structure": {"cell": {"a": 6.675, "b": 8.253, "c": 9.337, "alpha": 83.23, "beta": 84.3, "gamma": 74.65}, "sites": [["Fe", "1a", 0, 0, 0], ["C", "2i", 0.1709, 0.638, 0.0192], ["C", "2i", 0.1742, 0.3148, 0.5287], ["C", "2i", 0.1905, 0.2941, 0.3823], ["C", "2i", 0.1962, 0.1748, 0.629], ["C", "2i", 0.2297, 0.0163, 0.5794], ["C", "2i", 0.2338, 0.6917, 0.8695], ["C", "2i", 0.2453, 0.0066, 0.43], ["C", "2i", 0.2491, 0.8659, 0.6796], ["C", "2i", 0.3395, 0.5963, 0.7602], ["C", "2i", 0.4549, 0.4188, 0.7577], ["O", "2i", 0.0654, 0.7529, 0.0939], ["O", "2i", 0.2237, 0.4831, 0.064], ["O", "2i", 0.281, 0.0262, 0.071], ["O", "2i", 0.4361, 0.3182, 0.8745], ["O", "2i", 0.4353, 0.6291, 0.3505], ["N", "2i", 0.1803, 0.8588, 0.8194], ["N", "2i", 0.2282, 0.1416, 0.3342], ["N", "2i", 0.3437, 0.7088, 0.6414], ["H", "2i", 0.1488, 0.4396, 0.5632], ["H", "2i", 0.1775, 0.4, 0.2997], ["H", "2i", 0.1875, 0.188, 0.7433], ["H", "2i", 0.2637, 0.0802, 0.1637], ["H", "2i", 0.272, 0.8864, 0.385], ["H", "2i", 0.339, 0.3858, 0.9594], ["H", "2i", 0.3927, 0.9237, 0.0815], ["H", "2i", 0.4074, 0.676, 0.5412]], "relaxed_in": "r²SCAN+rVV10", "before_relaxation": {"source": "a measured one from the Crystallography Open Database", "space_group": "P-1", "cell": {"a": 7.01, "b": 8.667, "c": 9.411, "alpha": 82.28, "beta": 83.84, "gamma": 70.66}, "sites": [["Fe", "1a", 0, 0, 0], ["C", "2i", 0.1706, 0.6361, 0.0195], ["C", "2i", 0.1766, 0.2969, 0.53], ["C", "2i", 0.1908, 0.2788, 0.3843], ["C", "2i", 0.1997, 0.1598, 0.6302], ["C", "2i", 0.2314, 0.0079, 0.582], ["C", "2i", 0.2351, 0.6874, 0.8692], ["C", "2i", 0.2446, 0.0009, 0.4328], ["C", "2i", 0.2517, 0.859, 0.6823], ["C", "2i", 0.3412, 0.5932, 0.7615], ["C", "2i", 0.4521, 0.4142, 0.758], ["O", "2i", 0.0654, 0.746, 0.0942], ["O", "2i", 0.2248, 0.4822, 0.0641], ["O", "2i", 0.269, 0.0052, 0.074], ["O", "2i", 0.4373, 0.3192, 0.8734], ["O", "2i", 0.447, 0.632, 0.3532], ["N", "2i", 0.1816, 0.8522, 0.8203], ["N", "2i", 0.226, 0.1322, 0.3359], ["N", "2i", 0.3466, 0.7042, 0.6441], ["H", "2i", 0.1514, 0.4023, 0.5608], ["H", "2i", 0.175, 0.3732, 0.3167], ["H", "2i", 0.194, 0.1697, 0.73], ["H", "2i", 0.2552, 0.0726, 0.1339], ["H", "2i", 0.2679, 0.8974, 0.3989], ["H", "2i", 0.363, 0.372, 0.943], ["H", "2i", 0.3761, 0.9145, 0.0835], ["H", "2i", 0.4159, 0.6786, 0.5681]]}}, "measured": ["Measured at 173 K: a = 7.010 Å, b = 8.667 Å, c = 9.411 Å, α = 82.28°, β = 83.84° and γ = 70.66° (Liu et al., Acta Crystallographica E, 2009; COD 2222603). The relaxed volume is 7.9% smaller. In the measured cell, the relaxed fractional coordinates put every atom but H within 0.23 Å of its measured place, and every H within 0.33 Å. A measured place of H is often rough, above all where it was found with X-rays, which hardly see H and put it too near the atom that it is bonded to."], "notes_on_the_results": {"notes": ["DFT reaches this structure both by itself and after a learned potential has taken the relaxation's first steps. No distortion of lower symmetry was looked for, except any that an order of spins or orbitals brings, so the crystal may be unstable against one.", "Another state ties with parallel spins, which are shown by convention.", "The lowest orders that were compared lie within 1 meV per magnetic atom of each other, so in this method the crystal would order only below about 10 K, if at all, unless other pairs of spins couple more strongly.", "Its volume ends 8% smaller than in the measured structure from which it began. The calculation leaves out thermal and zero-point expansion.", "The strongest bonds, judged by their lengths, form separate FeC₂₀O₁₀N₆H₁₆ groups, and the shortest contact between those is N–H at 1.70 Å. Between atoms other than H it is O–N at 2.70 Å.", "The magnetic order is undecided, since the lowest states are too close to rank with confidence.", "The band gap is direct, at the zone-boundary point k = (0.5, 0.5, 0.5). Both edges of the gap belong to the minority spin. The valence bands are as high at a point near k = (0.32, −0.11, 0.15), to within 0.01 eV. Here k is in the reciprocal axes of the conventional cell."]}, "run_times": {"relaxation_and_ground_state": ["The learned potential PET-OMat, first guess at the structure, which DFT may not use (53 atoms): 26 s on 4 vCPUs (Intel Xeon).", "r²SCAN+rVV10 single point, 26 runs: from 6 s (53 atoms, 24 k-points, light settings) to 1.7 min (53 atoms, 96 k-points, spin-polarised) on 16 vCPUs, summing to 11 min.", "r²SCAN+rVV10 relaxation, 14 runs: from 12 s (53 atoms, 36 k-points, 2 steps) to 2.4 min (53 atoms, 48 k-points, spin-polarised, 15 steps) on 16 vCPUs, summing to 16 min.", "r²SCAN+rVV10 single point with band energies, 2 runs (53 atoms, 96 k-points, spin-polarised): 49 s (bands at 23 k-points) and 1.8 min (bands at 157 k-points) on 16 vCPUs.", "Together these used 7.9 vCPU-hours."]}}